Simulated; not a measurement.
{"formula": "V2RhPd", "space_group": "P4/mmm", "property": "relaxed structure and formation energy", "method": {"name": "r²SCAN", "program": "dft", "known_error": "On magnetic metals in our tests, it missed measured formation enthalpies by 0.08 eV per atom and volumes by 2% on average. Its competing phases and elements may have used any of our builds. Put on one zero, their energies agreed within 0.13 meV per atom in nine of ten, but about one magnetic run in fifty ended in another state."}, "notes": ["A learned potential took the relaxation's first steps, and DFT finished it. No distortion of lower symmetry was looked for, except any that an order of spins or orbitals brings, so the crystal may be unstable against one.", "The hull is built from a list of measured and predicted phases of these elements, in the same method. Most of those were relaxed by a learned potential and then loosely by DFT, which in a few left the potential's cell as it was.", "In our tests the cohesive energies of 22 transition metals missed by 0.4 eV per atom on average, and a compound carries its elements' errors in proportion.", "The states at the Fermi level are averaged over about 0.1 eV.", "The formation energy is relative to bcc V, fcc Rh and fcc Pd (ferromagnetic in r²SCAN, unlike the real metal; the moments lower that metal by about 10 meV per Pd atom).", "Our list of phases has no other structure of this formula, so none was compared.", "r²SCAN can give a metal moments that are too large, or that the real one lacks, and can choose the wrong order."], "structure": {"cell": {"a": 2.714, "c": 7.518}, "sites": [["V", "2g", 0, 0, 0.2403], ["Rh", "1c", 0.5, 0.5, 0], ["Pd", "1d", 0.5, 0.5, 0.5]], "relaxed_in": "r²SCAN", "before_relaxation": {"source": "a calculated one from the Alexandria database", "space_group": "P4/mmm", "cell": {"a": 2.716, "c": 7.578}, "sites": [["V", "2g", 0, 0, 0.2413], ["Rh", "1c", 0.5, 0.5, 0], ["Pd", "1d", 0.5, 0.5, 0.5]]}}, "values": {"formation_energy_eV_per_atom": -0.322, "energy_above_hull_meV_per_atom": 52, "cohesive_energy_eV_per_atom": 5.04, "band_gap_eV": 0.0, "states_at_fermi_level_per_eV_per_atom": 0.67, "unenhanced_sommerfeld_coefficient_mJ_per_K2_per_mol_of_atoms": 1.58, "density_g_per_cm3": 9.33, "volume_Å3_per_atom": 13.85, "magnetic_order": "antiferromagnetic", "kind_of_order_is_decided_in_this_method": true, "net_moment_μB_per_formula_unit": 0.0, "dimensions_of_bonding": 3, "is_polar": false, "nearest_neighbours_Å": {"V–Rh": 2.64, "Pd–Pd": 2.71}, "neighbours": {"V": "4 Rh at 2.64 Å, 4 V at 2.71 Å and 4 Pd at 2.74 Å [cuboctahedron]", "Rh": "8 V at 2.64 Å and 4 Rh at 2.71 Å [cuboctahedron]", "Pd": "4 Pd at 2.71 Å and 8 V at 2.74 Å [cuboctahedron]"}, "shortest_distances_of_other_pairs_Å": {"Rh–Pd": 3.76}, "lowest_mixture_of_other_formulas": [{"formula": "VPd2", "space_group": "Immm", "share_of_atoms": 0.375, "formation_energy_eV_per_atom": -0.314, "structure_is_from": "the Materials Project"}, {"formula": "VRh", "space_group": "Cmmm", "share_of_atoms": 0.375, "formation_energy_eV_per_atom": -0.442, "structure_is_from": "the Materials Project"}, {"formula": "V3Rh", "space_group": "Pm-3n", "share_of_atoms": 0.25, "formation_energy_eV_per_atom": -0.365, "structure_is_from": "the Materials Project"}], "energy_above_that_mixture_meV_per_atom": 52}, "run_times": {"relaxation_and_ground_state": ["The learned potential PET-OMat, first guess at the structure, which DFT may not use (4 atoms): 8 s on 4 vCPUs (Intel Xeon).", "r²SCAN single point, 18 runs: from 4 s (4 atoms, 588 k-points, light settings) to 24 s (8 atoms, 400 k-points, spin-polarised, light settings) on 4 vCPUs (AMD EPYC), summing to 3.6 min.", "r²SCAN single point, 2 runs (8 atoms, 1,944 k-points, spin-polarised): 22 to 33 s each on 16 vCPUs (AMD EPYC).", "r²SCAN relaxation, 4 runs (4 atoms, 726 k-points, spin-polarised): from 11 s (5 steps) to 20 s (6 steps) on 4 vCPUs (AMD EPYC), summing to 59 s.", "r²SCAN relaxation, 6 runs: from 11 s (4 atoms, 3,888 k-points, 4 steps) to 42 s (8 atoms, 1,944 k-points, spin-polarised, 4 steps) on 16 vCPUs (AMD EPYC), summing to 2.0 min.", "r²SCAN single point with band energies (8 atoms, 1,944 k-points, bands at 175 k-points, spin-polarised): 22 s on 16 vCPUs (AMD EPYC).", "Together these used 71 vCPU-minutes."]}}